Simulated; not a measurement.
{"formula": "LiEu2RuO6", "space_group": "P2_1/c", "property": "magnetic ground state among collinear orders", "method": {"name": "r²SCAN", "program": "dft", "known_error": "On compounds whose moments are Eu's in our tests, it told rightly whether a magnet has a net moment or is an antiferromagnet in 40 of 65, gave a net moment to 25 of the 51 antiferromagnets, and gave moments to all 6 that have no magnetic order. Its competing phases and elements may have used any of our builds. Put on one zero, their energies agreed within 0.13 meV per atom in nine of ten, but about one magnetic run in fifty ended in another state."}, "notes": ["The moments are spins alone, and a site's is that within a sphere whose radius is about 0.4 of its atom's shortest bond. That holds only a third to three quarters of a 4d or 5d ion's spin.", "A label such as O1 counts that element's sites, in the structure's order.", "r²SCAN puts Eu's filled 4f levels too high, which narrows the gap of a compound of divalent Eu or closes it, and its volume can be 5% too small. It also binds trivalent Eu too weakly, by about 0.6 eV for each Eu atom beyond its usual error, in our test against measurement.", "Beside the open 4f shell of trivalent Ce, Eu or Yb, the gap in r²SCAN usually opens at the 4f levels, and was 4 to 8 times too narrow in our tests on five oxides."], "caution": "Some of these results are doubtful; see the notes after them.", "structure": {"cell": {"a": 5.391, "b": 5.669, "c": 9.288, "beta": 125.05}, "sites": [["Li", "2a", 0, 0, 0], ["Eu", "4e", 0.2422, 0.0642, 0.7493], ["Ru", "2d", 0.5, 0, 0.5], ["O", "4e", 0.154, 0.1764, 0.4552], ["O", "4e", 0.2775, 0.7053, 0.4529], ["O", "4e", 0.346, 0.0295, 0.2535]], "relaxed_in": "r²SCAN", "starting_structure": "a calculated one from the Alexandria database"}, "values": {"magnetic_order": "antiferromagnetic", "kind_of_order_is_decided_in_this_method": true, "net_moment_μB_per_formula_unit": 0.0, "site_moments_μB": {"Eu": [5.99, -5.99], "Ru": [1.47, -1.47], "O1": [0.1, -0.1], "O2": [0.15, -0.15], "O3": [0.16, -0.16]}, "list_of_orders": [{"order": "spins opposed in all of the Ru–Ru pairs at 5.39 Å, none at 5.44 Å and none of the Eu–Ru pairs at 3.12 Å", "energy_meV_per_magnetic_atom": -2.6}, {"order": "spins opposed in none of the Ru–Ru pairs at 5.39 Å, all at 5.44 Å and none of the Eu–Ru pairs at 3.12 Å", "energy_meV_per_magnetic_atom": -1.0}, {"order": "parallel spins", "energy_meV_per_magnetic_atom": 0}, {"order": "the ground state's order (spins opposed in all of the Ru–Ru pairs at 5.39 Å, none at 5.44 Å and all of the Eu–Ru pairs at 3.12 Å)", "energy_meV_per_magnetic_atom": 3.4}, {"order": "Eu opposed to Ru (spins opposed in none of the Ru–Ru pairs at 5.39 Å, none at 5.44 Å and all of the Eu–Ru pairs at 3.12 Å)", "energy_meV_per_magnetic_atom": 9.9}]}, "ground_state": {"method": "r²SCAN", "program": "dft", "energy_above_hull_meV_per_atom": 0}, "notes_on_the_results": {"notes": ["By their coarse meshes of k-points, the list's energies can be several meV off.", "Its Eu has a moment of about 6 μB, which marks it as trivalent, or nearly so. The real trivalent ion has no moment in its ground state, since its orbital moment, which is left out here, cancels its spin. r²SCAN also puts its one empty majority-spin 4f level at or just above the Fermi level, which closes any real gap or makes it far too narrow.", "Ru spins are opposed in all of the Ru–Ru pairs at 5.39 Å and in none at 5.44 Å. Eu spins are opposed in all of the Eu–Eu pairs at 3.86 Å and in none at 3.88 Å. The spins form alternating (100) layers, 1.1 to 2.1 Å apart.", "This is the lowest state found from 19 collinear starts. The list's distances and energies, per Eu or Ru atom, are from rougher runs with fewer k-points, on the structure relaxed from parallel spins. With the two compared states relaxed and with the full k-points, this state lies 11.3 meV per Eu or Ru atom below parallel spins. The order that is lowest in the list ends 7.1 meV per Eu or Ru atom above this one. The list leaves out further states, from +1.4 up.", "This order ends lower than in the list, after a relaxation that shifts atoms by up to 0.08 Å.", "The ground state leaves out spin–orbit coupling, which is strong on Ru, and can change or remove the moments, and with them the order and any gap."]}}